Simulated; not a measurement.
{"formula": "V2Mn3Ru3", "space_group": "R3m", "property": "plasma frequency and Fermi velocity", "method": {"name": "r²SCAN", "program": "The DFT code and BoltzTraP2 26.3.1", "known_error": "In our tests on 28 metals, its plasma frequencies missed the measured ones by 13% in the median and were mostly too high, most of all in the magnets Fe and FeSn, at 1.7 and 2.6 times the measured."}, "notes": ["BoltzTraP2 interpolated the bands from 512 irreducible k-points. The sums over the Fermi surface are at 300 K, without spin–orbit coupling. The plasma frequency is Drude's, unscreened. All electrons are taken to have one mean free path λ, which isn't calculated. Correlations that make electrons heavier are left out.", "These are the figures of the magnetic order that is given, and can change much with that order.", "The remaining notes are on the crystal's structure and ground state.", "r²SCAN can give a metal moments that are too large, or that the real one lacks, and can choose the wrong order.", "r²SCAN's large moments on Mn made several metals' volumes over 5% too large in our tests."], "values": {"plasma_frequency_eV": 2.85, "rms_fermi_velocity_1e5_m_per_s": 2.63, "resistivity_times_mean_free_path_1e-16_ohm_m2": 19.0, "lowest_plasma_frequency_eV": 2.83, "highest_plasma_frequency_eV": 2.91, "resistivity_times_mean_free_path_along_best_axis_1e-16_ohm_m2": 18.6, "resistivity_times_mean_free_path_along_worst_axis_1e-16_ohm_m2": 19.2, "spin_polarisation_of_current_percent": 14}, "structure": {"cell": {"a": 4.241, "c": 20.76}, "sites": [["V", "3a", 0, 0, 0], ["V", "3a", 0, 0, 0.5023], ["Mn", "3a", 0, 0, 0.1253], ["Mn", "3a", 0, 0, 0.2511], ["Mn", "3a", 0, 0, 0.7524], ["Ru", "3a", 0, 0, 0.3784], ["Ru", "3a", 0, 0, 0.6281], ["Ru", "3a", 0, 0, 0.8757]], "relaxed_in": "r²SCAN", "starting_structure": "a calculated one from the Alexandria database"}, "ground_state": {"method": "r²SCAN", "program": "dft", "energy_above_hull_meV_per_atom": 39, "magnetic_order": "ferrimagnetic"}, "notes_on_the_results": {"notes": ["The plasma frequency is 2.83 eV in the ab plane and 2.91 along c, with a root mean square of 2.85.", "The resistivity times λ is 19.2 × 10⁻¹⁶ Ω m² in the ab plane and 18.6 along c, with a harmonic mean of 19.0.", "The mean plasma frequency is 2.15 eV for the majority spin and 1.87 eV for the minority spin, which add in squares. In these sums the two spins have 0.42 and 0.19 states per eV and atom, with root-mean-square velocities of 2.39 and 3.11 × 10⁵ m/s. With one relaxation time, the current's spin polarisation is 14%, in favour of the majority spin."]}, "run_times": {"this_property": ["r²SCAN single point with band energies, 5 runs (8 atoms, 864 k-points, spin-polarised): from 21 s (bands at 98 k-points) to 39 s (bands at 320 k-points) on 16 vCPUs (AMD EPYC), summing to 2.6 min.", "BoltzTraP2, band interpolation and Boltzmann transport, 3 runs (8 atoms, 11 bands): from 7 s (98 irreducible k-points) to 11 s (512 irreducible k-points) on 4 vCPUs (AMD EPYC), summing to 27 s.", "Together these used 43 vCPU-minutes."]}}